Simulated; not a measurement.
{"step": "Cu(P(CH3)3)(Cp)* + H* → Cu(P(CH3)3)* + CpH*", "covered_by": "H*, 30 in the cell, or 16.4 a nm²", "abbreviations": {"CpH": "cyclopentadiene, C5H6", "Cp": "cyclopentadienyl, C5H5"}, "face": "θ-CuAl₂(001)", "about": "Part of a network of reactions for the thermal atomic layer deposition of CuAl2 on itself. The slab was cut from the crystal at rev-vdW-DF2's lattice (a = 6.044, c = 4.870 Å), and is 7.1 Å thick, with its lowest 55% of atoms held and Al outermost. In rev-vdW-DF2 it had the lowest surface energy of 29 endings of 9 low-index faces that aren't polar, each in its smallest cell, at chemical potentials midway between those of the film's equilibria with its two neighbouring solids. In rev-vdW-DF2's tests of this slab with Cl, CO and an adatom, a finer k-mesh than the energies' moved an energy of adsorption by up to 0.07 eV (5.8%), a wider cell (where the site was the same) by 0.02 eV (1.8%), and more held layers by 0.10 eV (8.0%), where the percentages are of those energies' mean size. The film is taken to be this form of the crystal, though it may grow in another, or be amorphous.", "method": "Plane-wave PAW DFT in our DFT code. rev-vdW-DF2 made the structures and vibrations, from starts that learned potentials proposed, and r²SCAN+rVV10, optB88-vdW and RPBE are single points on those structures. optB88-vdW is close kin to rev-vdW-DF2, so their agreement shows little. RPBE has no dispersion, so it binds large fragments too weakly, to the slab and to each other. A star marks what is adsorbed. Energies are electronic, with no zero-point energy unless they say so. PET-MAD ran with D3 dispersion. The slab is Al80Cu30, with its lowest 60 atoms held, in a cell of 1.83 nm² by 27.5 Å, with a dipole correction. Its k-mesh is 2×2 shifted for structures and 3×3 for energies, which are extrapolated from a Gaussian smearing of 0.2 eV. Each energy had a search for lower electronic states. rev-vdW-DF2's also tested for a magnet, and the other methods have spin only where it found one. In a bond or a structure the slab's atoms are marked (s) and the layer's (l), and z is from the slab's highest atom under the layer alone. Atoms count as bonded within 1.22 times the sum of their covalent radii plus 0.1 Å, and hollows of different stacking aren't told apart. Wavenumbers are with the slab held still, so by the reduced mass the stretch of a bond to one of its atoms is too low, by up to about half where that atom is much the lighter. The layer is held still too, so the stretch of a heavy atom's bond to one of its light atoms can be several times too low. The layer's copies are spectators, and whatever the equation names is added to them. Every structure has that same count, which stay whole on the slab but are arranged anew, and its energy is taken against the layer alone, as its own search arranged it, which needn't be the lowest way. What is added can squeeze the spectators into the rest of a small cell, which can cost more than on a wide face at this coverage. Only a metal atom that is added, bare or in a complex, may bond to spectators, and not if one of its ligands is their like. Any other bond to one counts as another species, and so as another step. Whether such a layer would form, or last at a process's temperature, isn't tested here. Each reactant and product is at its lowest found, in a cell of its own with the whole layer. But Cu(P(CH3)3)(Cp)* was sought by landing the free molecule, so a lower form may lie behind a barrier. A path may pass through such a form, and the values still count from the given one.", "the_layer_alone_in_rev-vdW-DF2": {"copies_by_their_bonds": {"H to 1 Al": 14, "H to 2 Al": 14, "H to 1 Al and 1 Cu": 2}, "copies_under_a_slab_atom": 4, "it_rebuilds_the_face": "It moves atoms of the slab by up to about 1.4 Å."}, "search": "The learned potential PET-MAD began 64 scans, and refined the lowest. DFT tried 2 of its lowest paths, and a lower one may exist. Moves between sites, of the spectators too, are taken to be faster than the step.", "known_errors": ["Against 15 barriers of small molecules on Ru, Rh, Ir and NiAl, derived from measurements (three are those of functionals that match molecular beams, one of them RPBE), the mean absolute error was 0.41 eV (46% of the mean size) in rev-vdW-DF2, 0.50 (55%) in r²SCAN+rVV10, 0.35 (39%) in optB88-vdW and 0.16 (18%) in RPBE. On average rev-vdW-DF2 put the 7 from the gas 0.56 eV (77%) too low, the 5 splittings on the surface 0.29 eV (31%) too low and the 3 recombinations 0.28 eV (22%) too high. In rev-vdW-DF2, 29 differences between them of over 0.2 eV (0.87 on average) were 58% off, and 86% had the right sign. So rev-vdW-DF2 missed our pass mark (0.2 eV and 25%, with differences under 50% off and 85% right in sign). RPBE met it. Trends between faces are barely tested. No measured case had a halogen, a precursor or a large ligand, or was on Mo or a silicide.", "In all 26 whole reactions that were checked against tabulated enthalpies (of metal halides, carbonyls and RuO₄), all four methods put the way from the gaseous precursor to the film too far uphill, by a mean 1.6 to 1.9 eV a molecule (47% to 57% of the mean size). Their spread doesn't show this error, and how it's shared among the steps is unknown.", "That check is of clean faces. Among spectators only two values were checked, water's binding among O on Ru and CO's barrier to burning among O on Rh (with 0.44 of a layer, against the measured 0.5), and the mean absolute error was 0.18 eV (20% of the mean size) in rev-vdW-DF2, 0.33 (37%) in r²SCAN+rVV10, 0.18 (21%) in optB88-vdW and 0.27 (30%) in RPBE. These are too few for a pass.", "A lower arrangement may exist. A fragment that is no step's reactant has seldom had such a start.", "Of 161 random states and tops on covered faces, a search twice as long from another seed found one lower by over 0.1 eV for 29 (18%), by 1.12 eV at most, and only a higher one for 25. It found one for 1 of the 2 that had none.", "In 14 random cases with no spin in the narrower cells, VASP's r²SCAN+rVV10 gave the saddles' heights over their two ends within 0.008 eV of this program's on average (1.0% of their mean size), and 0.04 eV at worst."], "outcome": "The top is a saddle that was converged on DFT's forces, with a negative curvature along its mode. DFT relaxations from its two sides gave the structures before and after it. Those could stop at 0.05 eV/Å, so either may be a shelf and no true minimum. It's the highest point of a path of several stages, not all of which DFT followed. The reactants are still whole on both sides of this saddle, so it only changes how they're bound. A further search went on from there towards the products, and its top lies 0.03 eV lower in rev-vdW-DF2, though that is no converged saddle.", "top_above_the_reactants_eV": {"covered": {"rev-vdW-DF2": 0.84, "optB88-vdW": 0.82}}, "rates": {"about": "By transition-state theory, at kT/h over the highest in free energy of the top and the two sides, with no tunnelling, diffusion or count of equivalent paths. Where two fragments meet, a constant is per site, and is to be multiplied by both coverages. The adsorbate's atoms vibrate harmonically on a rigid slab, with imaginary modes and those under 50 cm⁻¹ raised to that, which understates the entropy of what is loosely bound. They leave out the layer's own vibrations and the entropy of its arrangements. The products apart have no energy here, so no rise to them is counted.", "°C": [200, 300, 400], "forward": {"rev-vdW-DF2_zero_point_change_to_the_top_eV": -0.05, "rev-vdW-DF2_prefactor_over_the_top_at_300_°C_per_s": "1.1e+14", "log10_rate_constant_per_s": {"rev-vdW-DF2": [5.5, 7.1, 8.2], "r²SCAN+rVV10": [2.9, 4.9, 6.3], "optB88-vdW": [5.8, 7.3, 8.3], "RPBE": [10.0, 10.7, 11.3], "range": [7.1, 5.8, 5.0], "range_without_RPBE": [2.9, 2.4, 2.0]}}}, "in_rev-vdW-DF2": {"apart": {"Cu(P(CH3)3)(Cp)*": "Cu to 3 Al; C to 1 Al; Cu to a spectator's H", "H*": "H to 1 Al and 1 Cu"}, "along_the_path": {"before": {"eV_against_the_top_on_the_structures_mesh": -0.01, "parting_Cu1–C17_Å": 2.1, "forming_C17–H25_Å": 3.09, "bonded": "H to 1 Al"}, "top": {"eV_against_the_top_on_the_structures_mesh": 0.0, "parting_Cu1–C17_Å": 2.12, "forming_C17–H25_Å": 3.13, "bonded": "H to 1 Al"}, "after": {"eV_against_the_top_on_the_structures_mesh": -0.34, "parting_Cu1–C17_Å": 2.25, "forming_C17–H25_Å": 3.1, "bonded": "Cu to 2 Al; C to 1 Al; H to 1 Al; Cu to a spectator's H"}}, "at_the_top": {"bonds_to_the_slab_Å": {"H25–Al(s)": [1.68]}, "own_bonds_Å": {"Cu1–P6": 2.21, "C2–P6": 1.83, "P6–C7": 1.83, "P6–C11": 1.83, "Cu1–C17": 2.12, "C15–C17": 1.42, "Cu1–C19": 2.13, "C17–C19": 1.45, "C19–C21": 1.43, "C15–C23": 1.42, "C21–C23": 1.41, "Cu1–H25": 1.72}, "bader_charge_e": "not given, as its basins were doubtful", "work_function_eV": {"the_layer_alone": 5.38, "with_it": 4.48}, "wavenumbers_cm-1": "23i 38 46 49 59 64 66 73 82 119 122 165 166 197 199 216 234 245 252 313 352 488 581 594 656 656 708 714 721 724 742 769 808 809 821 828 830 858 931 933 937 971 996 1030 1039 1109 1233 1265 1271 1289 1299 1306 1391 1394 1399 1406 1407 1411 1419 1421 1532 2937 2942 2950 3013 3027 3028 3033 3037 3051 3100 3115 3129 3140 3148", "to_the_nearest_spectators_Å": ["H20–H(l) 2.19", "H3–H(l) 2.29", "H18–H(l) 2.35"]}}, "notes": ["Some of the clean face's values are from a cell of another width.", "The clean face's top is no saddle.", "The two faces' tops are bound in unlike ways, so their difference includes a change of path."], "notes_on_the_results": {"doubts": ["H*, with the layer, moves an atom of the slab by about 1.59 Å, so it doesn't simply lie on the face as that was cut.", "The top, with the layer, moves an atom of the slab by about 1.39 Å, so it doesn't simply lie on the face as that was cut."]}, "run_times": ["a search for a fragment's layers with the learned potential PET-MAD (153 atoms): 3,264 s on 16 vCPUs (AMD EPYC).", "anneals by molecular dynamics, and relaxations with a learned potential, and not DFT (140 atoms): 100 s on one shared H100.", "relaxations with a learned potential, and not DFT (140 atoms): 2 s on one shared H100.", "rev-vdW-DF2 relaxation of a slab in our DFT code, 5 runs (140 atoms): 81 to 135 s each on 16 vCPUs (AMD EPYC, Intel Xeon).", "rev-vdW-DF2 single point on a slab in our DFT code, with a search for lower electronic states, 4 runs (140 to 165 atoms): 38 to 513 s each on 16 vCPUs (AMD EPYC, Intel Xeon).", "a search for a fragment's poses with the learned potential PET-MAD (134 atoms): 1,659 s on 16 vCPUs (Intel Xeon).", "a search for a step's saddles with the learned potential PET-MAD, 3 runs (135 to 165 atoms): 6,051 to 9,114 s each on 16 vCPUs (AMD EPYC, Intel Xeon).", "a search for a fragment's poses among spectators with the learned potential PET-MAD (164 atoms): 3,217 s on 16 vCPUs (AMD EPYC).", "rev-vdW-DF2 search for a saddle and its ends in our DFT code, with the learned potential PET-MAD choosing the steps, 2 runs (165 atoms): 1,247 to 14,068 s each on 16 vCPUs (AMD EPYC, Intel Xeon).", "r²SCAN+rVV10 single point on a slab in our DFT code, with a search for lower electronic states, 2 runs (140 to 165 atoms): 172 to 214 s each on 16 vCPUs (AMD EPYC).", "optB88-vdW single point on a slab in our DFT code, with a search for lower electronic states, 2 runs (140 to 165 atoms): 75 to 167 s each on 16 vCPUs (AMD EPYC, Intel Xeon).", "RPBE single point on a slab in our DFT code, with a search for lower electronic states, 2 runs (140 to 165 atoms): 55 to 122 s each on 16 vCPUs (AMD EPYC, Intel Xeon).", "rev-vdW-DF2 relaxation of a held top in our DFT code, with the learned potential PET-MAD choosing the steps (165 atoms): 212 s on 16 vCPUs (Intel Xeon).", "rev-vdW-DF2 force constants of an adsorbate by finite differences in our DFT code, 5 runs (165 atoms): 1,197 to 3,646 s each on 16 vCPUs (Intel Xeon)."]}